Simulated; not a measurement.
{"title": "On bare bixbyite Y₂O₃(111), Hacnac hands one acnac to one Y atom, while the rest of it bonds to an O atom", "sort": "barrier of a ligand's transfer to an oxide", "process": "A model of a step in thermal atomic layer etching. Materials and reagents are varied systematically, so this pair needn't be a known or workable etch.", "equation": "O* + Hacnac → O–H* + acnac*", "notation": "A star marks what is bound to the surface. Each gas is the one written molecule, though some would condense or form dimers, as those of Al and Ga do strongly. acnac is 4-iminopent-2-en-2-olate.", "surface": "bare bixbyite Y₂O₃(111). The reacting atom is one of the top Y atoms, chosen for its low coordination. It starts with 5 O as neighbours. Only paths that hand the ligand to that atom were searched.", "series": [{"series": "On oxides, Hacnac hands one acnac to a metal atom, while the rest of it bonds to an O atom", "what_changes": "the surface", "here": "bare bixbyite Y₂O₃(111)"}, {"series": "On the (111) face of a bixbyite oxide, Hacnac hands one acnac to a metal atom, while the rest of it bonds to an O atom", "what_changes": "the compound", "here": "Y₂O₃"}, {"series": "On bare bixbyite Y₂O₃(111), HL hands one L to one Y atom, while the rest of it bonds to an O atom", "what_changes": "the ligand L", "here": "acnac"}], "method": {"slab": "The slab was cut from the bulk crystal, with 3 trilayers, of which the lowest is held. Its back is bare and relaxed. For this record DFT relaxed all but the 40 held atoms of the slab's 120 (Y₄₈O₇₂), in a periodic cell of 14.97 by 14.97 Å at 120° (1.94 nm²) that is 25 Å high.", "dft": "Plane-wave PAW DFT, with a cutoff of 540 eV (around which the plane waves fade out), the Γ point alone, Gaussian smearing of 0.02 eV and a dipole correction. Each gas is one molecule in a box, at the same cutoff. Structures were converged on r²SCAN+rVV10's own forces, to 0.03 eV/Å unless a doubt says otherwise, by our optimiser, in which a learned potential only chooses the next point. Each energy is then a single point with a search for lower electronic states, magnetic ones included. The values in HSE06-D3(BJ), rev-vdW-DF2, RPBE and ωB97M-V are such single points on r²SCAN+rVV10's structures, and not those methods' own minima or saddles. RPBE has no dispersion term, so can put a state that dispersion binds, as it does a large adsorbed molecule, far too high.", "search": "Paths were searched with the potential PET-MAD (PET-MAD-S 1.6, learned from r²SCAN without spin), with D3(BJ) added. From 16 choices of reacting atoms it relaxed 224 poses with the bonds half made, tried to climb from 32 of them to saddles, and drove the bonds from 20 other starts, and found 45 paths, repeats included. The choices were of these sorts: H goes to a bridging O of the same Y atom; H goes to a bridging O that isn't bonded to that Y atom. 2 of the lowest paths were then tried in DFT. The record gives one that runs downhill from the gas if there is one, and otherwise the lowest, preferring those without side reactions. Each saddle has a negative curvature in DFT, and was followed down on both sides. A lower path, or another reaction altogether, may exist. Any barrier between the gas and the path's start wasn't searched for in DFT.", "zero_point_terms": "They are harmonic, from the vibrations of 12 atoms at and around the reacting bonds, with all the others held. None is given for a value whose free molecule isn't wholly among those atoms.", "warnings": "The optimiser's points go through the program's interface for dynamics, which can warn of a trajectory's energy whenever the search jumps to an unrelated structure. A real change of electronic state at a given structure shows against its single point, and is then listed as a doubt."}, "known_errors": ["This sort of step hasn't been checked against measurements on surfaces.", "A search with twice the effort and another seed led DFT to a highest saddle or a product over 0.1 eV lower in 8 of 28 repeated cases (by up to 1.19 eV), and to another sort of outcome in 3. On bare oxides alone, it found a lower one in 4 of 7. A finer k-mesh changed 14 cases' energies by 0.003 eV on average (0.4% of their mean size), and by at most 0.01.", "Molecules and crystals passed our check of the changes between like cases, against measured or tabulated enthalpies, which include the vibrations that these energies lack. r²SCAN+rVV10's mean errors, with their shares of the enthalpies' mean size, were 0.17 eV (5%) for 19 sublimations of halides, 0.10 eV (9%) for 13 gaseous dimers and adducts, 0.31 eV (33%) for 9 gas reactions that each exchange two to four F for Cl (half of it from InF₃ alone) and 0.33 eV (35%) for 4 reactions that form gaseous acetylacetonates. In the first two groups its values mostly lie above the enthalpies. On r²SCAN+rVV10's structures the four shares were 4, 8, 50 and 52% in HSE06-D3(BJ); 11, 10, 39 and 46% in rev-vdW-DF2; 43, 42, 41 and 53% in RPBE; 4, 5, 35 and 24% in ωB97M-V.", "Energies are electronic ones, extrapolated to no smearing, with no zero-point, thermal or entropy terms and no spin–orbit coupling. They hold for this slab and coverage, and the slab's size wasn't varied for this case."], "reacting_bonds": {"site_and_mechanism": "H goes to a bridging O of the same Y atom", "bonds_to_form": ["N128–Y106", "H121–O115"], "bonds_to_break": ["H121–N128"], "bonds_free_to_break_or_stay": ["O115–Y106"]}, "outcome": "One saddle was found on the path.", "values": [{"quantity": "barrier", "definition": "The energy of the saddle less that of the adsorbed complex. The path itself starts 0.03 eV above the latter, and no barrier between those two was calculated.", "eV": {"r²SCAN+rVV10": 0.06, "HSE06-D3(BJ)": 0.05, "rev-vdW-DF2": 0.01, "RPBE": -0.34, "ωB97M-V": 0.14}, "agreement": "The slab's 4 methods with dispersion span 0.13 eV. RPBE, without dispersion, has the opposite sign to r²SCAN+rVV10.", "zero_point_term_to_add_eV": {"r²SCAN+rVV10": -0.11}}, {"quantity": "saddle's energy from the gas", "definition": "The energy of the saddle less that of the reactants apart. It's negative where the saddle lies below the gas's level.", "eV": {"r²SCAN+rVV10": -1.86, "HSE06-D3(BJ)": -1.87, "rev-vdW-DF2": -1.65, "RPBE": -0.67, "ωB97M-V": -1.85}, "agreement": "The slab's 4 methods with dispersion agree on the sign, and span 0.22 eV, or 12% of r²SCAN+rVV10's value. RPBE, without dispersion, has the same sign as r²SCAN+rVV10."}, {"quantity": "reverse barrier", "definition": "The energy of the saddle less that of the path's end.", "eV": {"r²SCAN+rVV10": 0.62, "HSE06-D3(BJ)": 0.65, "rev-vdW-DF2": 0.53, "RPBE": 0.56, "ωB97M-V": 0.78}, "agreement": "The slab's 4 methods with dispersion span 0.25 eV, or 40% of r²SCAN+rVV10's value.", "zero_point_term_to_add_eV": {"r²SCAN+rVV10": -0.08}}, {"quantity": "largest rise", "definition": "Each method's own largest rise from one state to a later one, between the reactants and the products, among the states that it calculated. In r²SCAN+rVV10 it's from the adsorbed complex to the saddle.", "eV": {"r²SCAN+rVV10": 0.06, "HSE06-D3(BJ)": 0.05, "rev-vdW-DF2": 0.01, "RPBE": 0.0, "ωB97M-V": 0.14}, "agreement": "The slab's 4 methods with dispersion span 0.13 eV.", "zero_point_term_to_add_eV": {"r²SCAN+rVV10": -0.11}}, {"quantity": "adsorption energy", "definition": "The energy of the adsorbed complex less that of the reactants apart. It's negative where the gas binds, before it reacts. Only places near the reacting sites were searched.", "eV": {"r²SCAN+rVV10": -1.92, "HSE06-D3(BJ)": -1.92, "rev-vdW-DF2": -1.66, "RPBE": -0.33, "ωB97M-V": -2.0}, "agreement": "The slab's 4 methods with dispersion agree on the sign, and span 0.34 eV, or 18% of r²SCAN+rVV10's value. RPBE, without dispersion, has the same sign as r²SCAN+rVV10."}, {"quantity": "reaction energy", "definition": "The energy of the path's end less that of the reactants apart. It's negative where the step releases energy. The product is the minimum in which this path ends, and may not be the lowest.", "eV": {"r²SCAN+rVV10": -2.48, "HSE06-D3(BJ)": -2.52, "rev-vdW-DF2": -2.17, "RPBE": -1.23, "ωB97M-V": -2.63}, "agreement": "The slab's 4 methods with dispersion agree on the sign, and span 0.46 eV, or 19% of r²SCAN+rVV10's value. RPBE, without dispersion, has the same sign as r²SCAN+rVV10."}, {"quantity": "reaction energy to the lowest product found", "definition": "The same equation's energy, to a product that DFT relaxed from a given start, which was adapted from a like gas's structure on this face. No path to that product is given. This case's series take this value. Its route or site: H goes to a bridging O that isn't bonded to that Y atom. In it Y106 is bonded to O115, O80, O109, O111 and O88; O118 is bonded to H121, Y100, Y95 and Y103; H121 is bonded to O118; N128 is bonded to H136, C126 and Y97. In that product the ligand is mainly on another metal atom than the reacting one.", "eV": {"r²SCAN+rVV10": -2.99, "HSE06-D3(BJ)": -3.02, "rev-vdW-DF2": -2.6, "RPBE": -1.3, "ωB97M-V": -3.21}, "agreement": "The slab's 4 methods with dispersion agree on the sign, and span 0.61 eV, or 20% of r²SCAN+rVV10's value. RPBE, without dispersion, has the same sign as r²SCAN+rVV10."}], "rate_constants": {"about": "log₁₀ of rates in s⁻¹ over one saddle at one site, by harmonic transition-state theory. Each takes its method's energies, and r²SCAN+rVV10's quantum vibrations of the atoms that the zero-point terms cover, with those under 50 cm⁻¹ raised to that. The spread is that of the methods with dispersion. It isn't the whole error, since tunnelling, other paths, anharmonic motion and the other atoms' entropy are left out. None is given where a barrier is too low for the theory, or from a molecule that the method binds by under 3kT. They haven't been checked against measurements, and aren't rates of growth or etching.", "tables": [{"of": "Backwards from the path's end over the saddle.", "rates": [{"celsius": 150, "log10_per_second": {"r²SCAN+rVV10": 6.0, "HSE06-D3(BJ)": 5.7, "rev-vdW-DF2": 7.1, "RPBE": 6.7, "ωB97M-V": 4.1}, "spread_in_decades": 3.0}, {"celsius": 250, "log10_per_second": {"r²SCAN+rVV10": 7.3, "HSE06-D3(BJ)": 7.0, "rev-vdW-DF2": 8.2, "RPBE": 7.8, "ωB97M-V": 5.7}, "spread_in_decades": 2.5}, {"celsius": 350, "log10_per_second": {"r²SCAN+rVV10": 8.1, "HSE06-D3(BJ)": 7.8, "rev-vdW-DF2": 8.8, "RPBE": 8.5, "ωB97M-V": 6.8}, "spread_in_decades": 2.0}]}]}, "notes": ["The ligand lands beside the reacting atom, on Y103, and not Y106."], "states": {"about": "All of these are r²SCAN+rVV10's, unless a key names another method. An atom's number is its place in the cell, and a bonded neighbour is any atom within about 1.3 times the sum of the covalent radii, which at a saddle can be a mere contact. Energies count from the surface before the step, with any arriving gas far away. An imaginary wavenumber is from DFT's curvature along a direction that the optimiser's model gave, so its size is a lower limit. Stiff vibrations are the harmonic ones above 1300 cm⁻¹, of the atoms around the reacting bonds alone. A slab's gap and edges are those of the whole thin slab at its k-points, surface states and underside included, so they aren't the material's own. Where a molecule has no bound empty level, its LUMO is a state of its box. The dipole is the whole cell's, and is positive where its positive end is on top.", "in_order": [{"state": "the surface before the step", "is": "a minimum", "lengths_Å": {"O115–Y106": 2.18}, "bonded_neighbours_Å": {"Y106": "O115 2.18, O80 2.20, O111 2.24, O109 2.24, O88 2.40", "O115": "Y106 2.18, Y103 2.23, Y98 2.23"}, "bader_charges_e": {"Y106": 2.19, "O115": -1.46}, "gap_eV": {"r²SCAN+rVV10": 3.51, "HSE06-D3(BJ)": 4.38}, "band_edges_from_the_vacuum_eV": {"r²SCAN+rVV10": {"highest_filled": -5.7, "lowest_empty": -2.19}, "HSE06-D3(BJ)": {"highest_filled": -6.37, "lowest_empty": -1.99}}, "dipole_e_Å": 0.0}, {"state": "the arriving gas", "is": "a molecule of C₅H₉NO", "lengths_Å": {"H121–N128": 1.02}, "stiff_vibrations_per_cm": [1371, 1424, 1586, 3351, 3684], "bonded_neighbours_Å": {"H121": "N128 1.02", "N128": "H136 1.00, H121 1.02, C126 1.34"}, "bader_charges_e": {"H121": 0.51, "N128": -1.27}, "homo_lumo_gap_eV": {"r²SCAN+rVV10": 3.9, "HSE06-D3(BJ)": 4.72}}, {"state": "the adsorbed complex", "is": "a minimum off the path, the lowest that was found with the gas whole, which may lie at another site", "energy_eV": -1.92, "lengths_Å": {"H121–N128": 1.02, "O122–Y102": 2.38, "N128–Y107": 2.87}, "stiff_vibrations_per_cm": [1341, 1426, 1610, 3422, 3620], "bonded_neighbours_Å": {"Y102": "O114 2.17, O110 2.26, O75 2.28, O89 2.31, O91 2.38, O122 2.38", "Y107": "O116 2.18, O78 2.19, O110 2.24, O109 2.25, O89 2.36, N128 2.87", "H121": "N128 1.02", "O122": "C123 1.26, Y102 2.38", "N128": "H136 1.01, H121 1.02, C126 1.34, Y107 2.87"}, "bader_charges_e": {"Y102": 2.23, "Y107": 2.18, "H121": 0.5, "O122": -1.27, "N128": -1.29, "sum over the atoms from the gas": -0.01}, "gap_eV": {"r²SCAN+rVV10": 2.52, "HSE06-D3(BJ)": 3.55}, "dipole_e_Å": 0.66, "other_bonds_since_the_reactants": "Y102–O122, Y105–C125 and Y107–N128 formed"}, {"state": "the path's start", "is": "a minimum", "energy_eV": -1.89, "lengths_Å": {"N128–Y106": 4.41, "H121–O115": 1.79, "H121–N128": 1.04, "O115–Y106": 2.19}, "other_bonds_since_the_reactants": "Y99–O122 and Y103–O122 formed"}, {"state": "the saddle", "is": "a saddle", "energy_eV": -1.86, "lengths_Å": {"N128–Y106": 4.3, "H121–O115": 1.37, "H121–N128": 1.16, "O115–Y106": 2.22}, "angles_deg": {"H121–N128–Y106": 14, "O115–Y106–N128": 26, "N128–H121–O115": 160, "Y106–O115–H121": 123}, "imaginary_wavenumber_per_cm": 446, "stiff_vibrations_per_cm": [1320, 1515, 1580, 1738, 3471], "bonded_neighbours_Å": {"Y106": "O80 2.20, O109 2.21, O115 2.22, O111 2.24, O88 2.36", "O115": "Y106 2.22, Y98 2.30, Y103 2.35", "H121": "N128 1.16", "N128": "H136 1.02, H121 1.16, C126 1.31, Y103 2.93"}, "bader_charges_e": {"Y106": 2.2, "O115": -1.43, "H121": 0.56, "N128": -1.32, "sum over the atoms from the gas": -0.1}, "gap_eV": {"r²SCAN+rVV10": 3.06, "HSE06-D3(BJ)": 4.09}, "dipole_e_Å": 0.58, "other_bonds_since_the_reactants": "Y99–O122, Y103–O122 and Y103–N128 formed"}, {"state": "the path's end", "is": "a minimum", "energy_eV": -2.48, "lengths_Å": {"N128–Y106": 4.47, "H121–O115": 0.96, "H121–N128": 2.63, "O115–Y106": 2.33}, "stiff_vibrations_per_cm": [1415, 1586, 3439, 3801], "bonded_neighbours_Å": {"Y106": "O109 2.16, O80 2.16, O111 2.23, O88 2.30, O115 2.33", "O115": "H121 0.96, Y106 2.33, Y98 2.40, Y103 2.50", "H121": "O115 0.96", "N128": "H136 1.02, C126 1.30, Y103 2.45"}, "bader_charges_e": {"Y106": 2.19, "O115": -1.34, "H121": 0.56, "N128": -1.28, "sum over the atoms from the gas": -0.27}, "gap_eV": {"r²SCAN+rVV10": 3.43, "HSE06-D3(BJ)": 4.17}, "dipole_e_Å": 0.48, "other_bonds_since_the_reactants": "Y97–O122, Y99–O122, Y103–O122 and Y103–N128 formed"}]}, "structures": {"about": "Positions in Å of the reacting groups and the atoms that hold them, with the vacuum along +z. The minima and saddles are r²SCAN+rVV10's. The slab is periodic in its plane, so two bonded atoms may be printed a cell apart.", "the path's start": "O80 9.28 3.40 11.03; O88 9.53 0.83 12.26; Y97 9.68 -3.45 12.78; Y98 13.32 3.09 12.98; Y99 7.54 0.05 13.09; Y103 11.47 0.14 13.20; Y106 9.36 3.00 13.19; O109 7.32 2.22 13.57; O111 9.39 5.21 13.58; O115 11.36 2.35 13.81; H121 11.45 1.56 15.41; O122 9.52 -0.11 14.81; C123 9.52 -0.69 15.95; C124 8.26 -1.40 16.34; C125 10.62 -0.75 16.81; C126 11.87 -0.10 16.69; C127 13.06 -0.72 17.34; N128 12.10 1.01 16.02; H129 7.94 -2.07 15.53; H130 8.34 -1.96 17.27; H131 7.46 -0.66 16.45; H132 10.56 -1.47 17.61; H133 13.58 -1.26 16.54; H134 13.74 0.04 17.74; H135 12.78 -1.42 18.12; H136 13.06 1.30 15.90", "the saddle": "O80 9.28 3.41 11.03; O88 9.55 0.85 12.25; Y97 9.67 -3.45 12.79; Y98 13.34 3.10 12.97; Y99 7.55 0.04 13.09; Y103 11.46 0.11 13.23; Y106 9.34 3.00 13.19; O109 7.32 2.22 13.58; O111 9.39 5.21 13.58; O115 11.35 2.37 13.87; H121 11.58 1.77 15.08; O122 9.49 -0.08 14.76; C123 9.35 -0.29 16.03; C124 7.98 -0.74 16.46; C125 10.36 -0.18 16.97; C126 11.69 0.27 16.81; C127 12.74 -0.29 17.72; N128 12.10 1.13 15.90; H129 7.66 -1.60 15.87; H130 7.92 -0.98 17.52; H131 7.27 0.07 16.25; H132 10.14 -0.61 17.95; H133 13.27 -1.06 17.15; H134 13.46 0.47 18.01; H135 12.31 -0.75 18.61; H136 13.10 1.28 15.87", "the path's end": "O80 9.26 3.40 11.04; O88 9.56 0.88 12.38; Y97 9.66 -3.34 12.86; Y98 13.42 3.11 12.93; Y99 7.54 -0.04 13.08; Y103 11.44 0.02 13.43; Y106 9.24 3.02 13.17; O109 7.28 2.19 13.58; O111 9.37 5.20 13.61; O115 11.35 2.47 13.96; H121 11.45 2.71 14.89; O122 9.38 -1.11 14.50; C123 9.09 -1.46 15.73; C124 7.86 -2.32 15.89; C125 9.79 -1.10 16.84; C126 10.99 -0.31 16.90; C127 11.64 -0.22 18.25; N128 11.51 0.27 15.86; H129 7.99 -3.27 15.35; H130 7.67 -2.56 16.93; H131 6.98 -1.83 15.47; H132 9.44 -1.49 17.79; H133 11.97 -1.21 18.57; H134 12.50 0.45 18.24; H135 10.92 0.14 19.00; H136 12.39 0.71 16.11"}, "run_times": ["search for a molecule's low forms with the learned potential OrbMol-v2 (16 atoms): 68 s on 8 vCPUs (Intel Xeon).", "search for the step's paths with the learned potential PET-MAD and D3(BJ) (136 atoms): 3,947 s on 16 vCPUs (Intel Xeon).", "r²SCAN+rVV10 relaxation, with the learned potential PET-MAD choosing the steps, 11 runs (120 to 136 atoms): 65 to 380 s each on 16 vCPUs (AMD EPYC, AMD EPYC 9755, Intel Xeon).", "r²SCAN+rVV10 single point, with a search for lower electronic states, 14 runs (120 to 136 atoms): 124 to 568 s each on 16 vCPUs (AMD EPYC, AMD EPYC 9755, Intel Xeon).", "r²SCAN+rVV10 relaxation of a molecule in the DFT code, with the learned potential PET-MAD choosing the steps (16 atoms): 58 s on 8 vCPUs (AMD EPYC).", "r²SCAN+rVV10 single point of a molecule in the DFT code, with a search for lower electronic states, 2 runs (16 atoms): 53 to 67 s each on 8 vCPUs (AMD EPYC).", "r²SCAN+rVV10 search for saddles and their ends in the DFT code, with the learned potential PET-MAD choosing the steps (136 atoms): 2,970 s on 16 vCPUs (Intel Xeon).", "rev-vdW-DF2 single point of a molecule in the DFT code, with a search for lower electronic states, 2 runs (16 atoms): 33 to 46 s each on 8 vCPUs (AMD EPYC).", "RPBE single point of a molecule in the DFT code, with a search for lower electronic states, 2 runs (16 atoms): 18 to 22 s each on 8 vCPUs (AMD EPYC, Intel Xeon).", "HSE06-D3(BJ) single point of a molecule in the DFT code, with a search for lower electronic states (16 atoms): 154 s on 8 vCPUs (Intel Xeon).", "ωB97M-V single point of a molecule in the DFT code, with a search for lower electronic states (16 atoms): 369 s on 8 vCPUs (Intel Xeon).", "rev-vdW-DF2 single point, with a search for lower electronic states, 4 runs (120 to 136 atoms): 75 to 190 s each on 16 vCPUs (AMD EPYC, AMD EPYC 9755, Intel Xeon).", "RPBE single point, with a search for lower electronic states, 4 runs (120 to 136 atoms): 59 to 147 s each on 16 vCPUs (AMD EPYC, AMD EPYC 9755, Intel Xeon).", "HSE06-D3(BJ) single point, with a search for lower electronic states, 3 runs (120 to 136 atoms): 19 to 27 s each on one H100.", "ωB97M-V single point, with a search for lower electronic states, 3 runs (120 to 136 atoms): 40 to 71 s each on one H100.", "rev-vdW-DF2 single points on 3 structures in the DFT code, with a search for lower electronic states (136 atoms): 307 s on 16 vCPUs (Intel Xeon 6975P-C).", "RPBE single points on 3 structures in the DFT code, with a search for lower electronic states (136 atoms): 143 s on 16 vCPUs (AMD EPYC).", "HSE06-D3(BJ) single points on 3 structures in the DFT code, with a search for lower electronic states (136 atoms): 68 s on one H100.", "ωB97M-V single points on 3 structures in the DFT code, with a search for lower electronic states (136 atoms): 172 s on one H100.", "r²SCAN+rVV10 force constants by finite differences in the DFT code, 4 runs (120 to 136 atoms): 931 to 1,765 s each on 16 vCPUs (Intel Xeon, Intel Xeon 6975P-C).", "r²SCAN+rVV10 force constants by finite differences in the DFT code (16 atoms): 147 s on 8 vCPUs (AMD EPYC).", "search for low forms with the learned potential PET-MAD and D3(BJ), 4 runs (122 to 136 atoms): 1,650 to 3,117 s each on 16 vCPUs (AMD EPYC, Intel Xeon).", "search for low forms with the learned potential PET-MAD and D3(BJ) (120 atoms): 2,345 s on 32 vCPUs (AMD EPYC).", "HSE06-D3(BJ) single point, with a search for lower electronic states (120 atoms): 18 s on one H200.", "ωB97M-V single point, with a search for lower electronic states (120 atoms): 44 s on one H200.", "r²SCAN+rVV10 relaxation of a molecule in the DFT code, with the learned potential OrbMol-v2 choosing the steps (16 atoms): 30 s on 16 vCPUs (AMD EPYC).", "HSE06-D3(BJ) single point of a molecule in the DFT code, with a search for lower electronic states (16 atoms): 19 s on one H200.", "ωB97M-V single point of a molecule in the DFT code, with a search for lower electronic states (16 atoms): 20 s on one H200."]}